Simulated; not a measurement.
{"formula": "PbTe", "space_group": "Fm-3m", "property": "electronic permittivity and Born charges", "method": {"name": "HSE06 perturbation theory, with the ions held, on the structure from r²SCAN+rVV10", "program": "dft", "known_error": "In our tests of HSE06 on 19 crystals without moments, the electronic permittivity was typically 2% from the measured one, and at worst 35% too low."}, "notes": ["The indices and the reflectance, at normal incidence, hold well below the gap and above the vibrations, and the polarisability is by Clausius and Mossotti's relation.", "The structure's stability wasn't tested in HSE06.", "The remaining notes are on the crystal's structure and ground state.", "The ground state's two gaps alone don't show whether spin–orbit coupling has inverted the bands.", "Without spin–orbit coupling, the gap in r²SCAN+rVV10 of a compound of Pb, Bi or Po can be far wider than the real one, as it is in PbTe and Bi₂Te₃.", "With spin–orbit coupling a gap in r²SCAN+rVV10 is usually too narrow, unless the bands are inverted, so it needn't be nearer the real one than the gap without."], "caution": "Some of these results are doubtful; see the notes after them.", "structure": {"cell": {"a": 6.49}, "sites": [["Pb", "4a", 0, 0, 0], ["Te", "4b", 0.5, 0.5, 0.5]], "relaxed_in": "r²SCAN+rVV10", "starting_structure": "a calculated one from the Materials Project"}, "values": {"electronic_permittivity": 22.1, "refractive_index": 4.71, "principal_refractive_indices": [4.706, 4.706, 4.706], "birefringence": 0.0, "reflectance_below_the_gap": 0.422, "electronic_polarisability_Å3_per_formula_unit": 14.3, "electronic_permittivity_tensor": [[22.1, 0, 0], [0, 22.1, 0], [0, 0, 22.1]], "born_charges_e": [{"site": "Pb", "mean": 5.76}, {"site": "Te", "mean": -5.76}]}, "measured": ["The measured electronic permittivity is 33, from the infrared refractive index (quoted by Egerton, thesis, 1968).", "Measured: electronic permittivity 32.8.", "Measured: electronic permittivity 34 (NaCl type, 4.2 K, from magnetoplasma fit, n-type, strip-line magnetoplasma spectroscopy).", "Measured: electronic permittivity 32.8 (NaCl type, 300 K).", "Measured: refractive index 5.48 (at 18520 nm)."], "ground_state": {"method": "r²SCAN+rVV10", "program": "dft", "energy_above_hull_meV_per_atom": 0, "magnetic_order": "none"}, "notes_on_the_results": {"notes": ["Where the gap without exact exchange is narrow or closed, as it is here, HSE06's electronic permittivity can be far off. In our test on PbS, as HSE06 relaxed it, it was 24% too low.", "Spin–orbit coupling more than halves the gap in r²SCAN+rVV10, so these values, which leave it out, may be far off.", "The remaining notes are on the crystal's structure and ground state.", "The crystal's relaxation began in space group Pnma with 8 atoms in the primitive cell, and ended within 0.03 Å of the higher symmetry of space group Fm-3m."]}, "run_times": {"this_property": ["HSE06 single point (2 atoms, 5×5×5 k-mesh): 8 s on 16 vCPUs (Intel Xeon).", "HSE06 DFPT permittivity and Born charges with their ground state (2 atoms, 5×5×5 k-mesh, 640-point k-mesh for the field's response in a reduced basis, 3×3×3 k-mesh for the exact exchange in that response): 68 s on 16 vCPUs (AMD EPYC).", "Together these used 20 vCPU-minutes."]}}